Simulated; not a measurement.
{"formula": "WRu3", "space_group": "Pmmn", "property": "surface energy and work function", "of": {"face": "(0 1 0)", "terminations": ["WRu, with 2 Ru at 1.37 Å beneath it as cut", "2 Ru, with WRu at 1.37 Å beneath it as cut"]}, "method": {"name": "r²SCAN on a slab", "program": "dft", "known_error": "In our r²SCAN tests, work functions were 0.2 eV too low on average and up to 0.7 (37 faces of 16 crystals), and five elements' mean surface energies within 21% of measurement; compounds' are untested."}, "notes": ["The surface stress is rough: in our test on one face of a metal, it went from 0.8 to 1.9 N/m with the mesh and the thickness.", "The cut breaks 29.2 Ru–Ru (2.68 to 2.74 Å) and 29.2 W–Ru (2.69 to 2.75 Å) bonds per nm², for the two new faces together.", "The slab's two sides differ, so its energy and stress are their means, and any pair of numbers is in the order of the terminations.", "The slab is bare and stoichiometric. A learned potential (PET-OMat) chose its cut and starting positions, from which r²SCAN relaxed it, with its middle held. A reconstruction may have been missed, and no other thickness was tried.", "The values leave out spin–orbit coupling."], "caution": "The crystal's structure or ground state is in some doubt; see the notes after the results.", "values": {"mean_surface_energy_J_per_m2": 3.32, "work_function_eV": [4.29, 4.42], "mean_tensile_surface_stress_averaged_over_directions_N_per_m": 2.6, "outer_atoms_move_out_from_slab_middle_A": [{"W": -0.17, "Ru": -0.1}, {"Ru": -0.11}]}, "structure": {"origin_choice": 2, "cell": {"a": 4.334, "b": 5.476, "c": 4.739}, "sites": [["W", "2a", 0.25, 0.25, 0.1626], ["Ru", "2b", 0.25, 0.75, 0.1683], ["Ru", "4e", 0.25, 0.0001, 0.6669]], "relaxed_in": "r²SCAN", "starting_structure": "a calculated one from the Alexandria database", "slab": {"atoms": 24, "thickness_A": 16.4, "surface_cell": {"a": 4.33, "b": 4.74, "gamma": 90.0}}}, "ground_state": {"method": "r²SCAN", "program": "dft", "energy_above_hull_meV_per_atom": 16, "magnetic_order": "none"}, "notes_on_the_results": {"notes": ["Another cut of this face gives 3.3 J/m².", "The remaining notes are on the crystal's structure and ground state.", "The crystal lies 16 meV per atom above another structure of this formula, one from the Materials Project in space group P6_3/mmc."]}, "run_times": {"this_property": ["The learned potential PET-OMat, first guess at the structure, which DFT may not use (8 atoms): 6 s on 4 vCPUs (AMD EPYC).", "The learned potential PET-OMat, screening and relaxations of candidate slabs, 3 runs (at most 112 atoms): from 26 s (1 face) to 1.7 min (12 faces) on 16 vCPUs, summing to 2.7 min.", "r²SCAN relaxation in a fixed cell, 4 runs (cell with vacuum): from 37 s (24 atoms, 63 k-points, 5 steps) to 1.8 min (48 atoms, 36 k-points, 7 steps) on 16 vCPUs (Intel Xeon), summing to 3.8 min.", "r²SCAN single point, 8 runs: from 11 s (8 atoms, 1,800 k-points) to 86 s (24 atoms, 156 k-points, cell with vacuum) on 16 vCPUs (Intel Xeon), summing to 4.6 min.", "Together these used 3.0 vCPU-hours.", "These runs were for 4 cuts of its faces together."]}}